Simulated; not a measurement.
{"formula": "CdZnSe2", "space_group": "I-42d", "property": "electric field gradients and quadrupole couplings", "method": {"name": "r²SCAN+rVV10", "program": "dft", "known_error": "In our tests on 74 crystals, 83 quadrupole couplings of various elements lay typically 10% from the measured ones, and within 25% four times in five, though small ones can be far off."}, "notes": ["The gradients are for atoms at rest. Vzz is the tensor's principal value of largest size. A coupling is the size of eQVzz/h, for the isotope's tabulated quadrupole moment Q (Stone, IAEA, INDC(NDS)-0833, 2021).", "The remaining notes are on the crystal's structure and ground state.", "The gap in r²SCAN+rVV10 is typically 20 to 30% too narrow, by our tests."], "structure": {"cell": {"a": 5.895, "c": 11.604}, "sites": [["Cd", "4a", 0, 0, 0], ["Zn", "4b", 0, 0, 0.5], ["Se", "8d", 0.278, 0.25, 0.125]], "relaxed_in": "r²SCAN+rVV10", "starting_structure": "a calculated one from the Alexandria database"}, "values": {"sites": {"Cd": {"Vzz_1e21_V_per_m2": 2.01, "asymmetry": 0.0}, "Zn": {"Vzz_1e21_V_per_m2": -0.49, "asymmetry": 0.0, "Vzz_axis": "along c", "isotope": "67Zn", "quadrupole_coupling_size_MHz": 1.45, "highest_NQR_line_MHz": 0.435}, "Se": {"Vzz_1e21_V_per_m2": -1.53, "asymmetry": 0.29}}}, "ground_state": {"method": "r²SCAN+rVV10", "program": "dft", "energy_above_hull_meV_per_atom": 4, "magnetic_order": "none"}, "run_times": {"this_property": ["r²SCAN+rVV10 single point with electric field gradients (8 atoms, 200 k-points): 16 s on 4 vCPUs (AMD EPYC)."]}}